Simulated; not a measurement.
{"subject": "Diffusion of one Ru adatom on Co(0001) with Pt in a quarter of its top layer", "series": ["Adatoms on Co(0001) with Pt in a quarter of its top layer, in which the adatom changes", "Ru adatoms on Co(0001), with a solute in a quarter of its top layer, in which the solute changes"], "substrate": "The cell has Co₆₀Pt₄ and one adatom, in 10.06 × 10.06 Å at 60°, and is 22.0 Å high. It was cut from the hcp crystal (a = 2.516 Å in RPBE, and r²SCAN+rVV10's c/a of 1.626), with close-packed rows along x, and its lowest 32 atoms are held. The added element's arrangement is a chosen model, p(2×2), and wasn't compared with others, such as mixed, clustered or misfitted ones. In RPBE the slab's moments of over 0.3 μB are all parallel. The clean slab was relaxed in each semilocal method, also from one random shake, which found nothing lower by over 0.02 eV. No other reconstruction was tried, whatever the real face does.", "method": {"RPBE": "Plane-wave PAW in the DFT code, with a cutoff of 420 eV (the middle of a smooth one), 3 × 3 k-points centred on Γ, Gaussian smearing of 0.15 eV extrapolated to zero, and a dipole correction. Spin is collinear, with a free moment. Each site and saddle is converged to 0.03 eV/Å on DFT's own forces, and each saddle's DFT curvature along its path is negative or nearly zero, unless a doubt says otherwise. Forces had an SCF tolerance of 1e-6 eV an atom, which is looser than the default. Each energy had the default, and the program's search for lower electronic states. In a magnetic slab that search keeps the order of the slab's moments.", "r²SCAN+rVV10": "Converged in the same way at its own lattice constant (-2.1%), with a cutoff of 570 eV. RPBE's points didn't give its barriers, so it had a search of its own, from those paths.", "search": "The learned potential PET-OMat-S v1.0.0, corrected to this case's 14 RPBE points, proposed the structures. From 10 unlike places it found 2 sites and traced 1 path between sites, and 5 exchanges with one surface atom, of which DFT followed the lowest if it came within about 0.6 eV of the hops. Every energy here is DFT's, but which sites a saddle joins, and the stability of each point in other directions, rest on that corrected potential. An exchange that DFT didn't follow can still end far below the adatom's lowest site.", "left_out": "The energies have no zero-point or thermal part, and no spin–orbit coupling. The cell is neutral, and the surface has no defects but those named."}, "known_errors": ["No measurement on a strained, capped, alloyed or partly covered metal was compared. Against 87 measured barriers on flat faces, mostly of metals, r²SCAN+rVV10's median error is 26% (0.08 eV), more often too high than too low, which misses our mark of 20%. Between cases that share an adatom or a substrate and differ by over 0.1 eV, it has the right order in 169 of 186 pairs, with a mean error of 47% of the mean difference. The measurements have errors too, and those of different laboratories sometimes differ severalfold. On the 67 that all three have, the median errors are 25% in r²SCAN+rVV10, 26% in PBEsol and 19% in RPBE.", "Against 26 measured adsorption energies of metal atoms, nearly all on metals, r²SCAN+rVV10's median error is 26% (0.53 eV; always guessing the measured median gives 15%), and it binds too strongly in 21. That misses our mark of 10%.", "A harder search from other starts, begun on another potential, was made for 24 random cases of this sort. It changed none of 31 barriers by over 0.03 eV, and 2 more had a value in only one of the searches. Rearranged structures are only met by chance, and it met one over 0.1 eV below the usual search's lowest in 1 of those cases. In one its lowest site was 1.6 eV (20%) higher.", "In 15 random cases on flat metals, two more layers with a finer k-mesh and more vacuum changed barriers by a mean of 0.01 eV (2% of their mean size) and at most 0.03 eV, and adsorption energies by a mean of 0.04 eV (1% or less of their mean size) and at most 0.14 eV. In 1 case the larger cell gave no barrier. In one more the two cells' lowest sites were unlike structures, 2.8 eV apart.", "In 11 random cases on flat metals, a wider cell changed barriers by a mean of 0.01 eV (3% of their mean size) and at most 0.07 eV, and adsorption energies by a mean of 0.04 eV (1% of their mean size) and at most 0.11 eV. In one more the two cells' lowest sites were unlike structures, 1.1 eV apart."], "meanings": "An adsorption energy is from the clean slab and the free atom, and is negative where the atom binds. A barrier for hopping is the highest saddle on the lowest route that was found from the adatom's lowest site to a copy of it, less that site's energy. A structure counts as rearranged, and not as a site, if an atom of the slab has left its place, or if the adatom lies over 2 Å below where it would touch the slab from above (by covalent radii).", "energies_eV": {"barrier for hopping, in the easiest direction": {"RPBE": 0.611, "r²SCAN+rVV10": 0.552}, "adsorption energy": {"RPBE": -4.143, "r²SCAN+rVV10": -4.846}}, "rates_per_second": {"about": "At 25, 100, 250 and 400 °C, for crossing one copy of that saddle from the site that its barrier counts from, by transition-state theory with no tunnelling or recrossing. Every method takes RPBE's prefactors, which treat the adatom alone, on a held slab, as a quantum harmonic oscillator. The prefactors haven't been checked against measurements, and an error of 0.1 eV in a barrier changes a rate 49-fold at 25 °C and 5.6-fold at 400 °C.", "hopping, in the easiest direction": {"prefactor": "1.8e12, 1.8e12, 1.8e12, 1.8e12 (from vibrations of 2.4, 2.5 and 5.5 THz at the site, and 3.2 and 5.6 THz across the saddle)", "RPBE": "8.5e1, 1.0e4, 2.4e6, 4.8e7", "r²SCAN+rVV10": "8.5e2, 6.4e4, 8.8e6, 1.3e8"}}, "routes_in_RPBE": {"barrier for hopping, in the easiest direction": "Routes of this height span the whole plane. On the corrected potential one of them has 2 moves, of 2.9 and 2.9 Å, and advances by (-2.5, -4.4) Å."}, "sites_and_saddles_in_RPBE": {"lowest site": {"place": "an hcp hollow (above an atom of the second layer)", "nearest_neighbours_A": "3 Co at 2.38", "height_over_the_clean_slab's_outermost_atom_A": 1.6, "most_displaced_atom_of_the_slab": "Co, by 0.09 Å", "adatom's_Bader_charge_e": 0.01, "adatom's_Hirshfeld_moment_muB_along_the_top_layer's": 2.1, "change_in_the_work_function_eV": -0.44, "atoms_around_the_adatom_A": "Ru 0.00 0.00 0.00; Co 1.31 -0.77 -1.82; Co -0.02 1.54 -1.82; Co -1.35 -0.77 -1.81; Pt 2.48 1.45 -1.52; Pt -0.02 -2.90 -1.52; Pt -2.53 1.45 -1.52; Co -0.02 0.00 -3.79"}, "saddle of the hop": {"energy_over_the_lowest_site_eV": 0.611, "place": "0.5 Å from a bridge", "nearest_neighbours_A": "1 Co at 2.27, 1 Pt at 2.53", "height_over_the_clean_slab's_outermost_atom_A": 1.79, "most_displaced_atom_of_the_slab": "Co, by 0.16 Å", "adatom's_Bader_charge_e": 0.1, "adatom's_Hirshfeld_moment_muB_along_the_top_layer's": 2.33, "change_in_the_work_function_eV": -0.56, "adatom's_rough_share_of_the_motion_along_the_path": 0.9, "atoms_around_the_adatom_A": "Ru 0.00 0.00 0.00; Co -0.41 0.64 -2.14; Pt 0.91 -1.63 -1.71; Co 2.09 0.60 -1.86; Co -1.64 -1.54 -1.87; Co 0.87 2.79 -1.97; Co -2.91 0.61 -1.97; Pt -1.65 2.79 -1.75; Co -0.39 -0.88 -4.00"}, "other site 1": {"energy_over_the_lowest_site_eV": 0.076, "place": "an fcc hollow (above no atom of the second layer)", "nearest_neighbours_A": "3 Co at 2.39", "height_over_the_clean_slab's_outermost_atom_A": 1.64, "most_displaced_atom_of_the_slab": "Pt, by 0.10 Å", "adatom's_Bader_charge_e": 0.02, "adatom's_Hirshfeld_moment_muB_along_the_top_layer's": 2.18, "change_in_the_work_function_eV": -0.46, "atoms_around_the_adatom_A": "Ru 0.00 0.00 0.00; Co -1.31 0.76 -1.85; Co 1.32 0.76 -1.85; Co 0.00 -1.52 -1.85; Pt 0.00 2.90 -1.54; Pt -2.51 -1.45 -1.54; Pt 2.51 -1.45 -1.54; Co 0.00 1.46 -3.82; Co -1.26 -0.73 -3.82; Co 1.26 -0.73 -3.82"}}, "in_the_other_searches": {"r²SCAN+rVV10": {"lowest site": {"place": "an fcc hollow (above no atom of the second layer)", "nearest_neighbours_A": "3 Co at 2.37", "size_of_the_adatom's_moment_muB": 2.43}, "saddle of the easiest hop": {"place": "the site atop an atom", "nearest_neighbours_A": "1 Co at 2.22", "size_of_the_adatom's_moment_muB": 2.62}}}, "clean_surface": {"work_function_eV": {"RPBE": 4.93, "r²SCAN+rVV10": 5.24}, "top_layer's_d_band_centre_from_the_Fermi_level_eV": {"RPBE": {"Co": -1.44, "Pt": -2.84}}, "largest_Hirshfeld_moment_of_an_atom_muB": {"RPBE": 1.77, "r²SCAN+rVV10": 1.93}}, "free_atom": {"moment_muB": {"RPBE": 4.0, "r²SCAN+rVV10": 4.0}}, "run_times": ["r²SCAN+rVV10 relaxation of a bulk metal in the DFT code (2 atoms): 14 s on 8 vCPUs (AMD EPYC).", "r²SCAN+rVV10 relaxation of a clean slab (64 atoms): 457 s on 16 vCPUs (AMD EPYC).", "RPBE relaxation of a bulk metal in the DFT code (2 atoms): 13 s on 8 vCPUs (AMD EPYC).", "RPBE relaxation of a clean slab, 2 runs (64 atoms): 72 to 623 s each on 16 vCPUs (AMD EPYC 9755, Intel Xeon).", "search for sites and paths on the learned potential PET-OMat-S v1.0.0 (65 atoms): 166 s on 8 vCPUs (Intel Xeon).", "RPBE single points that steer the search in the DFT code, 4 runs (65 atoms): 82 to 187 s each on 16 vCPUs (AMD EPYC, Intel Xeon).", "search for sites and paths on the learned potential PET-OMat-S v1.0.0, corrected to the DFT points so far, 4 runs (65 atoms): 204 to 375 s each on 8 vCPUs (AMD EPYC, Intel Xeon).", "RPBE points that settle a minimum, and its search for lower states, in the DFT code, 2 runs (65 atoms): 212 to 431 s each on 16 vCPUs (AMD EPYC, Intel Xeon).", "RPBE points that settle a saddle, and its search for lower states, in the DFT code (65 atoms): 627 s on 16 vCPUs (AMD EPYC 9755).", "RPBE single point of a clean slab, with the search for lower states, in the DFT code (64 atoms): 196 s on 16 vCPUs (AMD EPYC).", "RPBE states of a free atom in the DFT code (1 atoms): 16 s on 8 vCPUs (AMD EPYC).", "RPBE single points for the adatom's vibrations in the DFT code, 2 runs (65 atoms): 688 to 792 s each on 16 vCPUs (Intel Xeon).", "r²SCAN+rVV10 single point of a clean slab, with the search for lower states, in the DFT code (64 atoms): 622 s on 16 vCPUs (Intel Xeon 6975P-C).", "r²SCAN+rVV10 states of a free atom in the DFT code (1 atoms): 60 s on 8 vCPUs (AMD EPYC).", "r²SCAN+rVV10 points that settle a minimum, and its search for lower states, in the DFT code, 2 runs (65 atoms): 663 to 1,043 s each on 16 vCPUs (AMD EPYC, Intel Xeon).", "r²SCAN+rVV10 points that settle a saddle, and its search for lower states, in the DFT code (65 atoms): 1,670 s on 16 vCPUs (Intel Xeon).", "r²SCAN+rVV10 single points that steer the search in the DFT code, 4 runs (65 atoms): 238 to 487 s each on 16 vCPUs (AMD EPYC, Intel Xeon, Intel Xeon 6975P-C)."]}